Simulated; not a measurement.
{"formula": "C15H13Cl2N3O5Pt", "space_group": "P-1", "property": "relaxed structure and formation energy", "method": {"name": "r²SCAN+rVV10", "program": "dft", "known_error": "On molecular and organic crystals with hydrogen in our tests, none with a Hubbard U, it put 14 formation energies 0.1 eV per atom below their measured enthalpies, and made volumes 5% too small, on average. Its competing phases and elements may have used any of our builds. Put on one zero, their energies agreed within 0.13 meV per atom in nine of ten, but about one magnetic run in fifty ended in another state."}, "notes": ["The values with spin–orbit coupling rest on a further run, with no atom moved. All the others leave it out.", "The hull is built from a list of measured and predicted phases of these elements, in the same method. Most of those were relaxed by a learned potential and then loosely by DFT, which in a few left the potential's cell as it was.", "In our tests the cohesive energies of 22 transition metals missed by 0.4 eV per atom on average, and a compound carries its elements' errors in proportion.", "The formation energy leaves out zero-point energy, which matters with so much hydrogen.", "The cohesive energy is relative to free atoms, and not to free molecules.", "An organic compound can lie far above the hull and still keep, since its bonds change only over high barriers.", "The groups are judged by their atoms' distances, and leave out bonds to metals.", "A label such as N1 counts that element's sites, in the structure's order.", "The formation energy is relative to N₂ molecules, H₂ molecules, fcc Pt, graphite, O₂ molecules and Cl₂ molecules.", "Our list of phases has no other structure of this formula, so none was compared."], "caution": "Some of these results are doubtful; see the notes after them.", "values": {"formation_energy_eV_per_atom": -0.149, "energy_above_hull_meV_per_atom": 422, "cohesive_energy_eV_per_atom": 4.85, "band_gap_eV": 1.17, "gap_is_direct": true, "least_direct_gap_eV": 1.17, "density_g_per_cm3": 2.37, "volume_Å3_per_atom": 10.44, "magnetic_order": "none", "formation_energy_with_spin_orbit_eV_per_atom": -0.149, "band_gap_with_spin_orbit_eV": 1.07, "least_direct_gap_with_spin_orbit_eV": 1.07, "covalent_groups_of_non_metals_per_formula_unit": {"C15H11N3": 1, "H2O": 1, "ClO4": 1}, "dimensions_of_bonding": 0, "is_polar": false, "nearest_neighbours_Å": {"H–O": 0.97, "H–C": 1.08, "N–C": 1.34, "O–Cl": 1.44, "N–Pt": 1.93, "Pt–Cl": 2.31}, "neighbours": {"N1, N2 and N3": "2 C at 1.34 to 1.37 Å (119 to 124° apart) and 1 Pt at 1.93 to 2.02 Å", "H1 and H6": "1 O at 0.97 Å, facing 1 O at 1.91 to 1.92 Å (O–H···O 167 to 179°)", "H2, H3, H4, H5, H7, H8, H9, H10, H11, H12 and H13": "1 C at 1.08 Å", "Pt": "3 N (1 at 1.93 and 2 at 2.02 Å) and 1 Cl at 2.31 Å [PtN₃Cl square, angles 81 to 99°]", "C1, C2, C3, C6, C8, C9, C13, C14 and C15": "1 H at 1.08 Å and 2 C at 1.38 to 1.39 Å (C–C–C 118 to 121°)", "C4 and C12": "1 H at 1.08 Å, 1 N at 1.34 Å and 1 C at 1.38 to 1.39 Å (N–C–C 122°)", "C5, C7, C10 and C11": "1 N at 1.34 to 1.37 Å and 2 C at 1.39 to 1.46 Å", "O1": "2 H at 0.97 Å (104° apart)", "O2, O3, O4 and O5": "1 Cl at 1.44 to 1.46 Å", "Cl1": "1 Pt at 2.31 Å", "Cl2": "4 O (2 at 1.44 and 2 at 1.46 Å)"}, "shortest_distances_of_other_pairs_Å": {"Pt–Pt": 3.24}, "lowest_mixture_of_other_formulas": [{"formula": "C", "share_of_atoms": 0.333}, {"formula": "NH4Cl", "space_group": "P-43m", "share_of_atoms": 0.308, "formation_energy_eV_per_atom": -0.706, "structure_is_from": "the Materials Project"}, {"formula": "NH4HCO3", "space_group": "Pccn", "share_of_atoms": 0.256, "formation_energy_eV_per_atom": -0.965, "structure_is_from": "the Materials Project"}, {"formula": "CO2", "space_group": "Pa-3", "share_of_atoms": 0.077, "formation_energy_eV_per_atom": -1.384, "structure_is_from": "the Materials Project"}, {"formula": "Pt", "share_of_atoms": 0.026}], "energy_above_that_mixture_meV_per_atom": 422}, "structure": {"cell": {"a": 6.49, "b": 10.146, "c": 13.197, "alpha": 104.64, "beta": 103.81, "gamma": 90.03}, "sites": [["N", "2i", 0.1942, 0.4396, 0.3232], ["N", "2i", 0.2335, 0.6753, 0.4595], ["N", "2i", 0.2928, 0.6112, 0.6398], ["H", "2i", -0.0345, 0.944, 0.1325], ["H", "2i", 0.1214, 0.3841, 0.0166], ["H", "2i", 0.1342, 0.1851, 0.0993], ["H", "2i", 0.1497, 0.6195, 0.1373], ["H", "2i", 0.1647, 0.8204, 0.254], ["H", "2i", 0.1975, 0.9252, 0.1279], ["H", "2i", 0.1873, 0.2302, 0.2965], ["H", "2i", 0.2132, 0.0256, 0.4063], ["H", "2i", 0.2778, 1.005, 0.5944], ["H", "2i", 0.3161, 0.9503, 0.7508], ["H", "2i", 0.3192, 0.4576, 0.7179], ["H", "2i", 0.3702, 0.6172, 0.9007], ["H", "2i", 0.3664, 0.8688, 0.9177], ["Pt", "2i", 0.2454, 0.4967, 0.486], ["C", "2i", 0.1364, 0.4, 0.1023], ["C", "2i", 0.1468, 0.2898, 0.1472], ["C", "2i", 0.1526, 0.5311, 0.1692], ["C", "2i", 0.1767, 0.3132, 0.2581], ["C", "2i", 0.1804, 0.5494, 0.2794], ["C", "2i", 0.1911, 0.8099, 0.3355], ["C", "2i", 0.2006, 0.6828, 0.3568], ["C", "2i", 0.219, 0.9255, 0.4216], ["C", "2i", 0.2549, 0.9146, 0.5274], ["C", "2i", 0.2605, 0.785, 0.5447], ["C", "2i", 0.2921, 0.7484, 0.6474], ["C", "2i", 0.3204, 0.5673, 0.7295], ["C", "2i", 0.3181, 0.8425, 0.7468], ["C", "2i", 0.3481, 0.6574, 0.8306], ["C", "2i", 0.346, 0.7967, 0.8394], ["O", "2i", 0.1058, 0.9906, 0.1588], ["O", "2i", 0.3082, 0.1518, 0.9208], ["O", "2i", 0.3589, 0.3715, 0.8953], ["O", "2i", 0.3742, 0.1745, 0.7563], ["O", "2i", 0.3513, 0.7689, 0.0818], ["Cl", "2i", 0.2589, 0.2827, 0.5183], ["Cl", "2i", 0.421, 0.2328, 0.8717]], "relaxed_in": "r²SCAN+rVV10", "before_relaxation": {"source": "a measured one from the Crystallography Open Database", "space_group": "P-1", "cell": {"a": 6.628, "b": 10.213, "c": 13.351, "alpha": 104.38, "beta": 103.63, "gamma": 90.55}, "sites": [["N", "2i", 0.1978, 0.4396, 0.3235], ["N", "2i", 0.2346, 0.6736, 0.46], ["N", "2i", 0.2896, 0.6077, 0.6385], ["H", "2i", 0.001, 0.937, 0.1198], ["H", "2i", 0.1239, 0.3903, 0.032], ["H", "2i", 0.144, 0.2054, 0.1051], ["H", "2i", 0.1552, 0.6104, 0.1439], ["H", "2i", 0.168, 0.8195, 0.2687], ["H", "2i", 0.1838, 0.9226, 0.1194], ["H", "2i", 0.1864, 0.2391, 0.2875], ["H", "2i", 0.2213, 0.012, 0.4137], ["H", "2i", 0.2713, 0.9872, 0.5887], ["H", "2i", 0.314, 0.9277, 0.751], ["H", "2i", 0.3165, 0.4641, 0.7184], ["H", "2i", 0.3588, 0.6135, 0.8875], ["H", "2i", 0.3634, 0.8473, 0.9039], ["Pt", "2i", 0.2452, 0.4939, 0.4847], ["C", "2i", 0.143, 0.4037, 0.1067], ["C", "2i", 0.1543, 0.2947, 0.1498], ["C", "2i", 0.1598, 0.534, 0.1727], ["C", "2i", 0.1805, 0.3153, 0.2583], ["C", "2i", 0.1832, 0.5512, 0.2812], ["C", "2i", 0.1949, 0.8101, 0.3396], ["C", "2i", 0.2066, 0.6832, 0.3589], ["C", "2i", 0.2234, 0.9241, 0.4257], ["C", "2i", 0.2551, 0.9099, 0.5299], ["C", "2i", 0.262, 0.7816, 0.5452], ["C", "2i", 0.2904, 0.7409, 0.647], ["C", "2i", 0.3159, 0.559, 0.7258], ["C", "2i", 0.3157, 0.8332, 0.7456], ["C", "2i", 0.3421, 0.6474, 0.8262], ["C", "2i", 0.3434, 0.7855, 0.8356], ["O", "2i", 0.1184, 0.9894, 0.1545], ["O", "2i", 0.3043, 0.1448, 0.9169], ["O", "2i", 0.34, 0.3608, 0.8902], ["O", "2i", 0.3684, 0.1699, 0.7564], ["O", "2i", 0.3759, 0.7652, 0.0841], ["Cl", "2i", 0.2562, 0.2803, 0.5142], ["Cl", "2i", 0.4058, 0.2277, 0.8682]]}}, "measured": ["Measured at 150 K: a = 6.628 Å, b = 10.213 Å, c = 13.351 Å, α = 104.38°, β = 103.63° and γ = 90.55° (Taylor et al., Chemical communications (Cambridge, England), 2010; COD 7105245). The relaxed volume is 4.0% smaller. In the measured cell, the relaxed fractional coordinates put every atom but H within 0.17 Å of its measured place, and every H within 0.32 Å. A measured place of H is often rough, above all where it was found with X-rays, which hardly see H and put it too near the atom that it is bonded to. One C atom's nearest N in the measured crystal lies at 1.34 Å, and in the relaxed one those two lie 1.37 Å apart. Either the calculation or the measurement may be at fault, since published coordinates are often much less sure than the cell."], "notes_on_the_results": {"notes": ["DFT reaches this structure both by itself and after a learned potential has taken the relaxation's first steps. No distortion of lower symmetry was looked for, except any that an order of spins or orbitals brings, so the crystal may be unstable against one.", "The strongest bonds, judged by their lengths, form separate PtC₁₅N₃H₁₁Cl, ClO₄ and H₂O groups, and the shortest contact between those is H–O at 1.91 Å. Between atoms other than H it is O–O at 2.87 Å.", "No moments survive from a start with parallel spins.", "The band gap is direct, at the zone-boundary point k = (0, 0.5, 0). The valence bands are as high at the zone-boundary point k = (0, 0.5, −0.5), to within 0.01 eV. Here k is in the reciprocal axes of the conventional cell.", "In our tests on crystals of molecules, so narrow a gap in r²SCAN+rVV10 was typically 25 to 40% narrower than HSE06's."]}, "run_times": {"relaxation_and_ground_state": ["The learned potential PET-MAD, first guess at the structure, which DFT may not use (78 atoms): 77 s on 4 vCPUs (AMD EPYC).", "r²SCAN+rVV10 single point, 3 runs (78 atoms): from 19 s (12 k-points) to 41 s (16 k-points, spin-polarised) on 16 vCPUs, summing to 83 s.", "r²SCAN+rVV10 relaxation, 3 runs (78 atoms): from 39 s (12 k-points, 9 steps) to 50 s (16 k-points, 12 steps) on 16 vCPUs, summing to 2.2 min.", "r²SCAN+rVV10 single point with band energies, 2 runs (78 atoms, 16 k-points): 30 s (bands at 68 k-points) and 46 s (bands at 60 k-points) on 16 vCPUs.", "r²SCAN+rVV10+SOC single point with band energies (78 atoms, 12 k-points, bands at 10 k-points): 72 s on 16 vCPUs (Intel Xeon).", "Together these used 1.7 vCPU-hours."]}}